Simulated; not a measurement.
{"formula": "Co2P2O7", "space_group": "P-1", "property": "orbital make-up of the electronic states", "method": {"name": "r²SCAN+U (U = 2.3 eV on Co), with Löwdin's projections of the states", "program": "our DFT code", "known_error": "In our tests on eleven compounds of Cr to Ni, VASP's U, which acts on other orbitals than our DFT code's, gave the d states 1 to 9 points more of the valence edge, in one made the lowest empty state another band's, and moved the d states' centre up by up to 0.4 eV and the anion's p down by up to 0.6 in the five where those were compared, while another choice of orbitals often changes a share by 10 to 60% of itself."}, "notes": ["Our DFT code projects the states on free atoms' orbitals, made orthogonal by Löwdin's method, and our own script averages over energy, so counts and shares are approximate.", "A shell's centre is the mean energy of the middle 80% of its filled states, over all its element's atoms, and its marks are the means around their 10% and 90% points. Its count includes its share of the bonds, so a formally empty shell has one too.", "Energies are from the valence-band top, and states are counted down to −12 eV. A shell may have gaps between its marks, so its centre is a mean and needn't be a level. Weight in a distant band can pull a mark far out, and the centre too.", "The U lowers the filled states of the shell that it acts on and raises the empty ones, so these figures depend on its size.", "The shares of the highest filled and the lowest empty state are means over any states that are degenerate with them. Those within 0.3 eV can differ, since a flatter band nearby can outweigh that state.", "The rest of the states lies in shells that aren't named, such as most elements' outer s, or in no orbital, as between the atoms. Most metals' empty p shells aren't projected on, so their neighbours' counts and shares take in part of that weight.", "The remaining notes are on the crystal's structure and ground state.", "The crystal's structure is within 0.1 Å of space group C2/m.", "In our tests on oxides, the gap in r²SCAN with a U missed measured ones by 0.5 eV on average, and was about as often too wide as too narrow.", "r²SCAN+U can choose the wrong magnetic order, or give one to a crystal that really has none.", "With a U, an order of the d orbitals can distort a crystal far more than it really does."], "caution": "Some of these results are doubtful; see the notes after them.", "structure": {"cell": {"a": 4.496, "b": 5.277, "c": 5.306, "alpha": 103.89, "beta": 97.85, "gamma": 98.03}, "sites": [["Co", "2i", 0.4954, 0.3082, 0.6872], ["P", "2i", 0.0926, 0.7794, 0.7837], ["O", "1a", 0, 0, 0], ["O", "2i", 0.2126, 0.379, 0.376], ["O", "2i", 0.2757, 0.6173, 0.9258], ["O", "2i", 0.2803, 0.9233, 0.624]], "relaxed_in": "r²SCAN+U (U = 2.3 eV on Co)", "starting_structure": "a calculated one from the Materials Project"}, "values": {"filled_shells": {"Co 3d": {"electrons_per_atom": 7.2, "centre_eV": -2.33, "lower_mark_eV": -5.1, "upper_mark_eV": -0.2}, "P 3p": {"electrons_per_atom": 1.1, "centre_eV": -6.27, "lower_mark_eV": -10.4, "upper_mark_eV": -2.8}, "O 2p": {"electrons_per_atom": 5.1, "centre_eV": -3.74, "lower_mark_eV": -7.6, "upper_mark_eV": -1.0}}, "shares_within_0.3_eV_of_the_valence_band_top_percent": {"Co 3d": 69, "O 2p": 28, "the rest": 2}, "shares_within_0.3_eV_of_the_conduction_band_bottom_percent": {"Co 3d": 95, "O 2p": 3, "the rest": 2}, "shares_of_the_highest_filled_state_percent": {"Co 3d": 60, "O 2p": 39, "the rest": 1}, "shares_of_the_lowest_empty_state_percent": {"Co 3d": 95, "O 2p": 2, "P 3p": 1, "the rest": 2}}, "ground_state": {"method": "r²SCAN+U", "program": "our DFT code", "energy_above_hull_meV_per_atom": 8, "magnetic_order": "antiferromagnetic"}, "notes_on_the_results": {"notes": ["What a shell has below the lowest energy that is counted, as in the 2s bands of N, O and F, is left out, so its count can be short. That limit may run through a band here, so the marks and centres of P 3p may depend on it.", "The remaining notes are on the crystal's structure and ground state.", "The crystal's relaxation began in space group C2/m with 11 atoms in the primitive cell, and didn't keep that symmetry.", "The crystal lies 8 meV per atom above another structure of this formula, a measured one (COD 2006658) in space group P2_1/c.", "The electrons with a U may settle in several states, and this is the lowest that a search found in this cell."]}, "run_times": {"this_property": ["Our DFT code, r²SCAN+U single point with density of states (22 atoms, 75 k-points, 847-point k-mesh for the density of states, spin-polarised): 50 s on 16 vCPUs (AMD EPYC)."]}}